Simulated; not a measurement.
{"formula": "Sb7O6F9", "space_group": "Aem2", "property": "electric field gradients and quadrupole couplings", "method": {"name": "r²SCAN+rVV10", "program": "dft", "known_error": "In our tests on 74 crystals, 83 quadrupole couplings of various elements lay typically 10% from the measured ones, and within 25% four times in five, though small ones can be far off."}, "notes": ["The gradients are for atoms at rest. Vzz is the tensor's principal value of largest size. A coupling is the size of eQVzz/h, for the isotope's tabulated quadrupole moment Q (Stone, IAEA, INDC(NDS)-0833, 2021). A site's number counts its element's sites in the structure's order.", "Spin–orbit coupling is left out, which can move the gradients at and beside Sb. In our tests it moved some heavy elements' by next to nothing, and Bi's in Bi₂Se₃ by over half.", "The remaining notes are on the crystal's structure and ground state.", "The gap in r²SCAN+rVV10 is typically 20 to 30% too narrow, by our tests."], "caution": "The crystal's structure or ground state is in some doubt; see the notes after the results.", "structure": {"cell": {"a": 5.486, "b": 44.205, "c": 5.907}, "sites": [["Sb", "4c", 0.2289, 0.25, 0], ["Sb", "8d", 0.1983, 0.1049, 0.1211], ["Sb", "8d", 0.2042, 0.1745, 0.3849], ["Sb", "8d", 0.2499, 0.0271, 0.474], ["O", "4a", 0, 0, 0.3412], ["O", "4b", 0.5, 0, 0.3417], ["O", "8d", 0.0439, 0.1466, 0.1654], ["O", "8d", 0.0651, 0.0914, 0.4163], ["F", "4c", 0.4349, 0.25, 0.3986], ["F", "8d", 0.1395, 0.2203, 0.7603], ["F", "8d", 0.2563, 0.0446, 0.1569], ["F", "8d", 0.3639, 0.1963, 0.117], ["F", "8d", 0.4734, 0.1457, 0.383]], "relaxed_in": "r²SCAN+rVV10", "starting_structure": "a calculated one from the Materials Project"}, "values": {"sites": {"Sb1": {"Vzz_1e21_V_per_m2": -30.3, "asymmetry": 0.23, "Vzz_axis": "at 47° to its shortest bond (to F)", "isotope": "121Sb", "quadrupole_coupling_size_MHz": 398, "highest_NQR_line_MHz": 118}, "Sb2": {"Vzz_1e21_V_per_m2": -34.0, "asymmetry": 0.52, "Vzz_axis": "at 58° to its shortest bond (to O)", "isotope": "121Sb", "quadrupole_coupling_size_MHz": 446, "highest_NQR_line_MHz": 128}, "Sb3": {"Vzz_1e21_V_per_m2": -39.9, "asymmetry": 0.17, "Vzz_axis": "at 56° to its shortest bond (to F)", "isotope": "121Sb", "quadrupole_coupling_size_MHz": 524, "highest_NQR_line_MHz": 156}, "Sb4": {"Vzz_1e21_V_per_m2": -40.7, "asymmetry": 0.48, "Vzz_axis": "at 45° to its shortest bond (to O)", "isotope": "121Sb", "quadrupole_coupling_size_MHz": 534, "highest_NQR_line_MHz": 154}, "O1": {"Vzz_1e21_V_per_m2": 8.55, "asymmetry": 0.66, "isotope": "17O", "quadrupole_coupling_size_MHz": 5.29, "highest_NQR_line_MHz": 1.48}, "O2": {"Vzz_1e21_V_per_m2": 8.43, "asymmetry": 0.61, "isotope": "17O", "quadrupole_coupling_size_MHz": 5.22, "highest_NQR_line_MHz": 1.47}, "O3": {"Vzz_1e21_V_per_m2": -8.93, "asymmetry": 0.78, "isotope": "17O", "quadrupole_coupling_size_MHz": 5.53, "highest_NQR_line_MHz": 1.52}, "O4": {"Vzz_1e21_V_per_m2": 10.3, "asymmetry": 0.38, "isotope": "17O", "quadrupole_coupling_size_MHz": 6.38, "highest_NQR_line_MHz": 1.86}, "F1": {"Vzz_1e21_V_per_m2": 11.9, "asymmetry": 0.09}, "F2": {"Vzz_1e21_V_per_m2": 10.4, "asymmetry": 0.14}, "F3": {"Vzz_1e21_V_per_m2": 9.55, "asymmetry": 0.09}, "F4": {"Vzz_1e21_V_per_m2": 8.88, "asymmetry": 0.56}, "F5": {"Vzz_1e21_V_per_m2": 11.9, "asymmetry": 0.09}}}, "ground_state": {"method": "r²SCAN+rVV10", "program": "dft", "energy_above_hull_meV_per_atom": 57, "magnetic_order": "none"}, "notes_on_the_results": {"notes": ["By Löwdin's projections, Sb2's p orbital along the axis of Vzz holds 0.83 electrons, and the two across it 0.50 each on average; Sb3's p orbital along the axis of Vzz holds 0.72 electrons, and the two across it 0.45 each on average; Sb4's p orbital along the axis of Vzz holds 0.78 electrons, and the two across it 0.47 each on average. These counts move charge from anions to cations, so they compare only between sites with like neighbours, and to about 0.03 electron. In our tests such counts followed large changes of a gradient, but not always those of about 10%.", "The remaining notes are on the crystal's structure and ground state.", "The crystal's relaxation moved far from the starting structure."]}, "run_times": {"this_property": ["r²SCAN+rVV10 single point with electric field gradients (44 atoms, 56 k-points): 74 s on 16 vCPUs (Intel Xeon).", "r²SCAN+rVV10 single point (44 atoms, 56 k-points): 1.9 min on 16 vCPUs (Intel Xeon).", "Together these used 50 vCPU-minutes."]}}